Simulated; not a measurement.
{"formula": "Ti2IrPtCu2Al2", "space_group": "P-4m2", "property": "relaxed structure and formation energy", "method": {"name": "r²SCAN", "program": "dft", "known_error": "On alloys and other crystals with few anions or none in our tests, it missed measured formation enthalpies by 0.05 eV per atom and volumes by 1.5% on average. Its competing phases and elements may have used any of our builds. Put on one zero, their energies agreed within 0.13 meV per atom in nine of ten, but about one magnetic run in fifty ended in another state."}, "notes": ["A learned potential took the relaxation's first steps, and DFT finished it. No distortion of lower symmetry was looked for, except any that an order of spins or orbitals brings, so the crystal may be unstable against one.", "The values with spin–orbit coupling rest on a further run, with no atom moved. All the others leave it out.", "The hull is built from a list of measured and predicted phases of these elements, in the same method. Most of those were relaxed by a learned potential and then loosely by DFT, which in a few left the potential's cell as it was.", "In our tests the cohesive energies of 22 transition metals missed by 0.4 eV per atom on average, and a compound carries its elements' errors in proportion.", "The states at the Fermi level are averaged over about 0.1 eV.", "A label such as Cu1 counts that element's sites, in the structure's order.", "Our list of phases has no other structure of this formula, so none was compared."], "values": {"formation_energy_eV_per_atom": -0.75, "energy_above_hull_meV_per_atom": 0, "cohesive_energy_eV_per_atom": 5.39, "band_gap_eV": 0.0, "states_at_fermi_level_per_eV_per_atom": 0.66, "unenhanced_sommerfeld_coefficient_mJ_per_K2_per_mol_of_atoms": 1.54, "density_g_per_cm3": 9.78, "volume_Å3_per_atom": 14.1, "magnetic_order": "none", "formation_energy_with_spin_orbit_eV_per_atom": -0.746, "band_gap_with_spin_orbit_eV": 0.0, "states_at_fermi_level_with_spin_orbit_per_eV_per_atom": 0.65, "dimensions_of_bonding": 3, "is_polar": false, "nearest_neighbours_Å": {"Ti–Cu": 2.62, "Ti–Ir": 2.62, "Cu–Al": 2.63, "Ir–Al": 2.63, "Pt–Al": 2.64}, "neighbours": {"Ti": "2 Ir at 2.62 Å, 4 Cu (2 at 2.62 and 2 at 2.65 Å), 2 Pt at 2.65 Å and 6 Al (1 at 3.01, 4 at 3.04 and 1 at 3.09 Å)", "Ir": "4 Ti at 2.62 Å, 4 Al at 2.63 Å and 6 Cu (4 at 3.04 and 2 at 3.05 Å)", "Pt": "4 Al at 2.64 Å, 4 Ti at 2.65 Å and 6 Cu (4 at 3.04 and 2 at 3.05 Å)", "Cu1": "4 Ti at 2.62 Å, 4 Al at 2.63 Å, 4 Ir at 3.04 Å and 2 Pt at 3.05 Å", "Cu2": "4 Al at 2.64 Å, 4 Ti at 2.65 Å, 4 Pt at 3.04 Å and 2 Ir at 3.05 Å", "Al": "2 Ir at 2.63 Å, 4 Cu (2 at 2.63 and 2 at 2.64 Å), 2 Pt at 2.64 Å and 6 Ti (1 at 3.01, 4 at 3.04 and 1 at 3.09 Å)"}, "lowest_mixture_of_other_formulas": [{"formula": "TiPtCuAl", "space_group": "F-43m", "share_of_atoms": 0.5, "formation_energy_eV_per_atom": -0.77, "structure_is_from": "OQMD"}, {"formula": "Ti13Ir8Al9", "space_group": "R3m", "share_of_atoms": 0.208, "formation_energy_eV_per_atom": -0.921, "structure_is_by_analogy": true}, {"formula": "Ir2TiAl", "space_group": "I4/mmm", "share_of_atoms": 0.139, "formation_energy_eV_per_atom": -1.078, "structure_is_from": "OQMD"}, {"formula": "Cu5Al", "space_group": "P-62m", "share_of_atoms": 0.117, "formation_energy_eV_per_atom": -0.137, "structure_is_from": "Alexandria"}, {"formula": "Cu10Al3", "space_group": "P6_3/m", "share_of_atoms": 0.036, "formation_energy_eV_per_atom": -0.188, "structure_is_by_analogy": true}], "energy_above_that_mixture_meV_per_atom": -1}, "structure": {"cell": {"a": 4.301, "c": 6.096}, "sites": [["Ti", "2g", 0, 0.5, 0.2452], ["Ir", "1a", 0, 0, 0], ["Pt", "1c", 0.5, 0.5, 0.5], ["Cu", "1b", 0.5, 0.5, 0], ["Cu", "1d", 0, 0, 0.5], ["Al", "2g", 0, 0.5, 0.7517]], "relaxed_in": "r²SCAN", "before_relaxation": {"source": "a calculated one from the Open Quantum Materials Database", "space_group": "P-4m2", "cell": {"a": 4.325, "c": 6.116}, "sites": [["Ti", "2g", 0, 0.5, 0.245], ["Ir", "1a", 0, 0, 0], ["Pt", "1c", 0.5, 0.5, 0.5], ["Cu", "1b", 0.5, 0.5, 0], ["Cu", "1d", 0, 0, 0.5], ["Al", "2g", 0, 0.5, 0.7522]]}}, "notes_on_the_results": {"notes": ["The formation energy is relative to ω-Ti (lower in r²SCAN than its usual form), fcc Ir, fcc Pt, fcc Cu and fcc Al.", "No lower state came from starting with parallel or opposed spins."]}, "run_times": {"relaxation_and_ground_state": ["The learned potential PET-MAD, first guess at the structure, which DFT may not use (8 atoms): 11 s on 4 vCPUs (AMD EPYC).", "r²SCAN single point, 11 runs: from 10 s (8 atoms, 256 k-points, light settings) to 39 s (16 atoms, 128 k-points, spin-polarised, light settings) on 4 vCPUs (AMD EPYC), summing to 4.3 min.", "r²SCAN relaxation (8 atoms, 360 k-points, 5 steps): 20 s on 4 vCPUs (AMD EPYC).", "r²SCAN single point with band energies (8 atoms, 392 k-points, bands at 193 k-points): 21 s on 4 vCPUs (AMD EPYC).", "r²SCAN single point with density of states (8 atoms, 245 k-points, 1,960-point k-mesh for the density of states): 20 s on 4 vCPUs (AMD EPYC).", "r²SCAN+SOC single point with density of states (8 atoms, 245 k-points, 1,960-point k-mesh for the density of states): 23 s on 16 vCPUs (AMD EPYC).", "Together these used 28 vCPU-minutes."]}}